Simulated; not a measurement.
{"formula": "ScSb3Te6", "space_group": "R-3m", "property": "point defect", "of": {"defect": "N on Te's site", "site": ["Te", "9e", 0.5, 0, 0]}, "method": {"name": "r²SCAN+rVV10 supercell at one k-point, searched from several starting structures in PBEsol, corrected for its size, and set against HSE06's band edges, with the energies of the states that are stable or nearly so from a larger supercell of 120 atoms", "program": "VASP 6.6.1, with our DFT code for the band edges and the permittivity, and pydefect 0.10.1 for the correction", "known_error": "Twenty-four acceptors' levels were 0.26 eV from measured ones on average, and mostly too deep; formation energies were 0.5 eV off for Schottky and Frenkel pairs, nearly all in halides, and a like calculation of neutral oxygen vacancies was 0.8 eV off; those tests had no larger supercell, with which 21 acceptors' error fell from 0.22 to 0.16 eV."}, "notes": ["N₂ is taken as no richer than at 1000 K and 1 bar, and all else is at 0 K.", "Only the nearest neighbours are listed, so longer bonds may be left out. An element's sites are numbered in the order in which the structure lists them.", "The remaining notes are on the crystal's structure and ground state.", "Without spin–orbit coupling, a narrow gap in r²SCAN+rVV10 of a compound of Sb, Te, Hg or Tl can be too wide as well as too narrow."], "structure": {"cell": {"a": 8.486, "c": 31.159}, "sites": [["Sc", "6c", 0, 0, 0.3897], ["Sb", "18h", 0.166, 0.834, 0.9348], ["Te", "3a", 0, 0, 0], ["Te", "6c", 0, 0, 0.2133], ["Te", "9e", 0.5, 0, 0], ["Te", "18h", 0.1575, 0.8425, 0.5524]], "relaxed_in": "r²SCAN+rVV10", "starting_structure": "an ordered model of a disordered alloy, made by putting other elements into a structure from the Materials Project or the Crystallography Open Database and relaxing it with the learned potential PET-OMat"}, "values": {"host_band_gap_eV": 0.98, "stable_charges": [0, -1], "transition_levels": [{"charges": "0/-1", "above_valence_band_eV": 0.0, "below_conduction_band_eV": 0.98, "kind": "shallow acceptor"}], "formation_energy_with_fermi_level_at_valence_band_top_eV": {"+1": 3.67, "0": 3.21, "-1": 3.21}, "formation_energy_with_fermi_level_in_mid_gap_eV": 2.72, "growth_for_these_energies": {"favours_the_defect": "most", "chemical_potentials_from_elements_at_0_K_eV": {"N": -1.03, "Te": -0.08}, "in_equilibrium_with": ["the phases into which the crystal would decompose, in its place", "N₂ gas at 1000 K and 1 bar", "solid Sb₂Te₃ from the Materials Project", "solid ScN from the Materials Project"]}}, "ground_state": {"method": "r²SCAN+rVV10", "program": "our DFT code", "energy_above_hull_meV_per_atom": 8, "magnetic_order": "none"}, "notes_on_the_results": {"notes": ["Charges from +1 to −1 were calculated, in a supercell of 60 atoms whose images lie 11.5 Å apart. There, at one mean-value k-point, away from Γ, VASP relaxed 36 defect structures with PBEsol, and then, with r²SCAN+rVV10, the best at each charge that the defect held. A relaxation stops, often at its first step in the second functional, once it is predicted to gain under 4 meV more in the first or 8 meV in the second, and that gain is counted. One that runs out of steps may have up to 50 meV left. The size correction (after Kumagai and Oba) uses a static permittivity of 17 to 76 by axis. Each of three sites of Te had its own search through the charges. The numbers here are for the site Te3, on which the defect costs least in r²SCAN+rVV10, to within 0.05 eV, at a charge of −1. Of the four sites that Te has, only three were calculated.", "Aligned by the mean electrostatic potential, HSE06's valence-band top lies 0.12 eV below r²SCAN+rVV10's, and its conduction-band bottom 0.17 eV above r²SCAN+rVV10's, whose gap is 0.69 eV with the supercell's settings. These values leave out spin–orbit coupling, which narrows the ground state's gap by 0.08 eV. Unless it is said below, a deep level stays put while those edges move, so its depth changes by that edge's shift.", "With r²SCAN+rVV10, VASP also relaxed the states that are stable or nearly so in a larger supercell, of 120 atoms whose images lie 16.6 Å apart, and corrected them likewise. That changed their energies by −0.09 eV at −1. The results include those changes, while the structures and any other state's energy are the first cell's. Counting from the valence-band top, the first cell alone gave (0/−1) shallow, under 0.01 eV from the valence-band top by a hydrogen-like model.", "The level (0/−1) is shallow: no deeper state of its hole was found by a search that began in PBEsol, and a hydrogen-like model with a calculated band mass of 0.49 free-electron masses binds it by under 0.01 eV. No positive state was found to be stable in the gap (though the crossing (+1/−1) lies only 0.23 eV inside the valence band).", "At a charge of −1, it has 2 Sc at 2.01 Å and 2 Sb at 2.52 to 3.02 Å, where Te had 2 Sc at 3.01 Å and 4 Sb at 3.19 Å (of which 2 Sb are now 3.41 to 3.62 Å away), and lies 0.4 Å off the site, and 2 Sc atoms have moved 1.0 to 1.1 Å towards the defect's site.", "At a charge of +1 it or the atoms near it can rearrange, but the best such structure that was found misses being stable by 0.47 eV where it comes nearest: it has 1 Sc at 1.97 Å, 1 Sb at 2.13 Å and 1 Te at 2.14 Å, where Te had 2 Sc at 3.01 Å and 4 Sb at 3.19 Å (of which 1 Sc is now 5.35 Å away and 3 Sb are now 3.50 to 5.07 Å away), and lies 2.3 Å off the site.", "These energies put the crystal 8 meV per atom above its competing phases of other formulas, which is within the functional's error, so it is taken as level with them, which narrows the chemical potentials' range or fixes them.", "The levels on the other sites are only for information, and are from r²SCAN+rVV10's energies in the first supercell, counted from HSE06's valence-band top. On Te2 it costs 0.19 eV more in mid-gap, and has (0/−1) shallow, under 0.01 eV from the valence-band top by a hydrogen-like model. On Te1 it costs 0.04 eV more in mid-gap, and has (0/−1) shallow, under 0.01 eV from the valence-band top by a hydrogen-like model."]}, "run_times": {"this_property": ["Our DFT code, r²SCAN single point (20 atoms, 16 k-points): 10 s on 4 vCPUs (AMD EPYC).", "Our DFT code, r²SCAN single point (20 atoms, 108 k-points): 12 s on 16 vCPUs (AMD EPYC).", "Our DFT code, r²SCAN single point with band energies, 2 runs (20 atoms, 49 k-points): 12 s (bands at 19 k-points) and 15 s (bands at 39 k-points) on 16 vCPUs (AMD EPYC).", "Our DFT code, r²SCAN single point with band energies (20 atoms, 36 k-points, bands at 4 k-points): 14 s on 4 vCPUs (AMD EPYC).", "Our DFT code, HSE06 single point with band energies (20 atoms, 25 k-points, bands at 4 k-points): 2.4 min on 32 vCPUs (AMD EPYC).", "Our DFT code, r²SCAN DFPT Γ-point phonons, permittivity and Born charges with their ground state (20 atoms, 49 k-points, 196-point k-mesh for the density and further k-points of its own for the field's response): 9.3 min on 16 vCPUs (AMD EPYC).", "pydefect, finite-size charge corrections, 31 runs: 2 to 4 s each on 4 vCPUs, summing to 79 s.", "Its runs, timed or not, include those on the perfect crystal, and any on an element, but not those behind its hull of competing phases."]}}